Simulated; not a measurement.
{"formula": "KNaCo2Cl6", "space_group": "C2/c", "property": "orbital make-up of the electronic states", "method": {"name": "r²SCAN+U+rVV10 (U = 2.3 eV on Co), with Löwdin's projections of the states", "program": "our DFT code", "known_error": "In our tests on eleven compounds of Cr to Ni, VASP's U, which acts on other orbitals than our DFT code's, gave the d states 1 to 9 points more of the valence edge, in one made the lowest empty state another band's, and moved the d states' centre up by up to 0.4 eV and the anion's p down by up to 0.6 in the five where those were compared, while another choice of orbitals often changes a share by 10 to 60% of itself."}, "notes": ["Our DFT code projects the states on free atoms' orbitals, made orthogonal by Löwdin's method, and our own script averages over energy, so counts and shares are approximate.", "A shell's centre is the mean energy of the middle 80% of its filled states, over all its element's atoms, and its marks are the means around their 10% and 90% points. Its count includes its share of the bonds, so a formally empty shell has one too.", "Energies are from the valence-band top, and states are counted down to −12 eV, or −17 for K 3p and Cl 3p. A shell may have gaps between its marks, so its centre is a mean and needn't be a level. Weight in a distant band can pull a mark far out, and the centre too.", "The U lowers the filled states of the shell that it acts on and raises the empty ones, so these figures depend on its size.", "The shares of the highest filled and the lowest empty state are means over any states that are degenerate with them. Those within 0.3 eV can differ, since a flatter band nearby can outweigh that state.", "The rest of the states lies in shells that aren't named, such as most elements' outer s, or in no orbital, as between the atoms. Most metals' empty p shells aren't projected on, so their neighbours' counts and shares take in part of that weight.", "The remaining notes are on the crystal's structure and ground state.", "In our tests on five chlorides and bromides, the gap in r²SCAN with a U was up to 1.5 eV too narrow.", "r²SCAN+U+rVV10 can choose the wrong magnetic order, or give one to a crystal that really has none."], "caution": "The crystal's structure or ground state is in some doubt; see the notes after the results.", "structure": {"cell": {"a": 13.685, "b": 12.978, "c": 6.497, "beta": 108.2}, "sites": [["K", "4e", 0, 0.1011, 0.25], ["Na", "4e", 0, 0.7255, 0.25], ["Co", "8f", 0.2056, 0.4213, 0.1093], ["Cl", "8f", 0.1165, 0.2872, 0.1711], ["Cl", "8f", 0.1234, 0.0983, 0.7333], ["Cl", "8f", 0.1577, 0.4256, 0.7329]], "relaxed_in": "r²SCAN+U+rVV10 (U = 2.3 eV on Co)", "starting_structure": "a calculated one from the Alexandria database"}, "values": {"filled_shells": {"K 3p": {"electrons_per_atom": 6.0, "centre_eV": -11.61, "lower_mark_eV": -11.7, "upper_mark_eV": -11.5}, "Co 3d": {"electrons_per_atom": 7.2, "centre_eV": -2.88, "lower_mark_eV": -4.7, "upper_mark_eV": -0.4}, "Cl 3p": {"electrons_per_atom": 5.7, "centre_eV": -1.77, "lower_mark_eV": -3.7, "upper_mark_eV": -0.5}}, "shares_within_0.3_eV_of_the_valence_band_top_percent": {"Cl 3p": 61, "Co 3d": 38, "the rest": 1}, "shares_within_0.3_eV_of_the_conduction_band_bottom_percent": {"Co 3d": 85, "Cl 3p": 9, "the rest": 5}, "shares_of_the_highest_filled_state_percent": {"Cl 3p": 65, "Co 3d": 34, "the rest": 1}, "shares_of_the_lowest_empty_state_percent": {"Co 3d": 84, "Cl 3p": 9, "the rest": 6}}, "ground_state": {"method": "r²SCAN+U+rVV10", "program": "our DFT code", "energy_above_hull_meV_per_atom": 82, "magnetic_order": "antiferromagnetic"}, "notes_on_the_results": {"notes": ["The highest energy at which K 3p holds most of the states is −11.53 eV, and the next band begins 6.75 eV above that.", "The remaining notes are on the crystal's structure and ground state.", "The crystal's relaxation moved far from the starting structure.", "The electrons with a U may settle in several states, and this is the lowest that a search found in this cell."]}, "run_times": {"this_property": ["Our DFT code, r²SCAN+U+rVV10 single point with density of states (20 atoms, 36 k-points, 324-point k-mesh for the density of states, spin-polarised): 3.0 min on 16 vCPUs (Intel Xeon)."]}}